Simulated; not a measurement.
{"series": "Core levels after adsorption of compounds of Zr on β-Si₃N₄(0001) with 6.0 NH₂ and 6.0 NH per nm²", "what_changes": "the ligands", "about": "These values are gathered from the members' own records, and the series may have further members that aren't given here. A pair of members is compared in the methods that have both. The methods disagree on it if two put it in opposite orders, each by more than any stated margin, and it's otherwise too close to tell if one is within that margin. Signs are counted likewise. A percentage is null where the mean size is within the margin. Agreement between methods doesn't show that they're right.", "quantities": [{"quantity": "Zr 3d5/2 binding energy from the clean face's vacuum level, in eV", "methods_and_checks": ["Plane-wave PAW DFT in VASP 6.6.1, as the difference of total energies with and without a core hole, corrected on a surface for the hole's periodic images. Each functional takes the same structure, which r²SCAN+rVV10 in our DFT code relaxed, mostly from a learned potential's proposal. Each element's binding energies are tied to one measured line, so the functionals' agreement on their size shows little, and it's their changes between members that test them. The runs have a frozen core, and on our test molecules r²SCAN's 2p shifts of Al, Si, P and S were on average 6 to 7% larger than all-electron PySCF's, by up to 0.6 eV, and some metals' were off by as large a share or more. A small shift whose initial- and final-state parts nearly cancel can be off by a larger one. A member with unlike atoms of an element gives the sort that its note names. Unless the quantity names an element, that atom can be of another element from one member to the next, as the one that binds comes first. Outside metals each face has its own zero, its vacuum level, so a change of binding energy between faces includes that of their potentials, and spectra wouldn't show it as it stands. Members can differ in their site and coverage, and their own records have the known errors."], "members": [{"member": "ZrCl4", "note": "3d5/2 of Zr in ZrCl4, bonded to 4 Cl, and to N of the surface; its sort is unchecked against measurements", "r²SCAN": 185.45, "HSE06": 185.45, "PBEsol": 185.06}, {"member": "Zr(NMe2)4", "note": "3d5/2 of Zr in Zr(NMe2)4 (which has no bond to the surface), bonded to 4 N; its sort is unchecked against measurements", "r²SCAN": 184.62, "HSE06": 184.62, "PBEsol": 184.31}, {"member": "ZrCp(NMe2)3", "note": "3d5/2 of Zr in ZrCp(NMe2)3 (which has no bond to the surface), bonded to 3 N and 5 C; its sort is unchecked against measurements", "r²SCAN": 184.9, "HSE06": 184.86, "PBEsol": 184.6}, {"member": "Zr(NEtMe)4", "note": "3d5/2 of Zr in Zr(NEtMe)4 (which has no bond to the surface), bonded to 4 N; its sort is unchecked against measurements", "r²SCAN": 184.61, "HSE06": 184.61, "PBEsol": 184.3}], "agreement": {"margin": 0.1, "all methods": {"on_each_member's_sign": {"agree": 4, "disagree": 0}, "on_each_pair's_order": {"agree": 5, "disagree": 0, "too_close_to_tell": 1}}, "HSE06 against r²SCAN": {"on_each_member's_sign": {"agree": 4, "disagree": 0}, "on_each_pair's_order": {"agree": 5, "disagree": 0, "too_close_to_tell": 1}, "mean_difference": -0.01, "mean_absolute_difference_as_percent_of_the_mean_size": 0.0, "mean_absolute_difference_in_changes_between_members_as_percent_of_their_mean_size": 4.3}, "PBEsol against r²SCAN": {"on_each_member's_sign": {"agree": 4, "disagree": 0}, "on_each_pair's_order": {"agree": 5, "disagree": 0, "too_close_to_tell": 1}, "mean_difference": -0.328, "mean_absolute_difference_as_percent_of_the_mean_size": 0.2, "mean_absolute_difference_in_changes_between_members_as_percent_of_their_mean_size": 9.6}}}, {"quantity": "shift of the named atom's line from the free molecule's, in eV", "methods_and_checks": ["Plane-wave PAW DFT in VASP 6.6.1, as the difference of total energies with and without a core hole, corrected on a surface for the hole's periodic images. Each functional takes the same structure, which r²SCAN+rVV10 in our DFT code relaxed, mostly from a learned potential's proposal. Each element's binding energies are tied to one measured line, so the functionals' agreement on their size shows little, and it's their changes between members that test them. The runs have a frozen core, and on our test molecules r²SCAN's 2p shifts of Al, Si, P and S were on average 6 to 7% larger than all-electron PySCF's, by up to 0.6 eV, and some metals' were off by as large a share or more. A small shift whose initial- and final-state parts nearly cancel can be off by a larger one. A member with unlike atoms of an element gives the sort that its note names. Unless the quantity names an element, that atom can be of another element from one member to the next, as the one that binds comes first. Outside metals each face has its own zero, its vacuum level, so a change of binding energy between faces includes that of their potentials, and spectra wouldn't show it as it stands. Members can differ in their site and coverage, and their own records have the known errors."], "members": [{"member": "ZrCl4", "note": "3d5/2 of Zr in ZrCl4, bonded to 4 Cl, and to N of the surface; counted from free ZrCl4's Zr bonded to 4 Cl; its sort is unchecked against measurements", "r²SCAN": -3.9, "HSE06": -3.9, "PBEsol": -3.89}, {"member": "Zr(NMe2)4", "note": "3d5/2 of Zr in Zr(NMe2)4 (which has no bond to the surface), bonded to 4 N; counted from free Zr(NMe2)4's Zr bonded to 4 N; its sort is unchecked against measurements", "r²SCAN": -0.6, "HSE06": -0.6, "PBEsol": -0.62}, {"member": "ZrCp(NMe2)3", "note": "3d5/2 of Zr in ZrCp(NMe2)3 (which has no bond to the surface), bonded to 3 N and 5 C; counted from free ZrCp(NMe2)3's Zr bonded to 3 N and 5 C; its sort is unchecked against measurements", "r²SCAN": -0.56, "HSE06": -0.53, "PBEsol": -0.59}, {"member": "Zr(NEtMe)4", "note": "3d5/2 of Zr in Zr(NEtMe)4 (which has no bond to the surface), bonded to 4 N; counted from free Zr(NEtMe)4's Zr bonded to 4 N; its sort is unchecked against measurements", "r²SCAN": -0.54, "HSE06": -0.54, "PBEsol": -0.57}], "agreement": {"margin": 0.1, "all methods": {"on_each_member's_sign": {"agree": 4, "disagree": 0}, "on_each_pair's_order": {"agree": 3, "disagree": 0, "too_close_to_tell": 3}}, "HSE06 against r²SCAN": {"on_each_member's_sign": {"agree": 4, "disagree": 0}, "on_each_pair's_order": {"agree": 3, "disagree": 0, "too_close_to_tell": 3}, "mean_difference": 0.0075, "mean_absolute_difference_as_percent_of_the_mean_size": 0.5, "mean_absolute_difference_in_changes_between_members_as_percent_of_their_mean_size": 0.9}, "PBEsol against r²SCAN": {"on_each_member's_sign": {"agree": 4, "disagree": 0}, "on_each_pair's_order": {"agree": 3, "disagree": 0, "too_close_to_tell": 3}, "mean_difference": -0.0175, "mean_absolute_difference_as_percent_of_the_mean_size": 1.6, "mean_absolute_difference_in_changes_between_members_as_percent_of_their_mean_size": 1.3}}}, {"quantity": "N 1s binding energy from the clean face's vacuum level, in eV", "methods_and_checks": ["Plane-wave PAW DFT in VASP 6.6.1, as the difference of total energies with and without a core hole, corrected on a surface for the hole's periodic images. Each functional takes the same structure, which r²SCAN+rVV10 in our DFT code relaxed, mostly from a learned potential's proposal. Each element's binding energies are tied to one measured line, so the functionals' agreement on their size shows little, and it's their changes between members that test them. The runs have a frozen core, and on our test molecules r²SCAN's 2p shifts of Al, Si, P and S were on average 6 to 7% larger than all-electron PySCF's, by up to 0.6 eV, and some metals' were off by as large a share or more. A small shift whose initial- and final-state parts nearly cancel can be off by a larger one. A member with unlike atoms of an element gives the sort that its note names. Unless the quantity names an element, that atom can be of another element from one member to the next, as the one that binds comes first. Outside metals each face has its own zero, its vacuum level, so a change of binding energy between faces includes that of their potentials, and spectra wouldn't show it as it stands. Members can differ in their site and coverage, and their own records have the known errors."], "members": [{"member": "Zr(NMe2)4", "note": "1s of N in Zr(NMe2)4 (which has no bond to the surface), bonded to 2 C and Zr; its sort is unchecked against measurements", "r²SCAN": 402.15, "HSE06": 402.2, "PBEsol": 402.3}, {"member": "ZrCp(NMe2)3", "note": "1s of N in ZrCp(NMe2)3 (which has no bond to the surface), bonded to 2 C and Zr; its sort is unchecked against measurements", "r²SCAN": 402.24, "HSE06": 402.27, "PBEsol": 402.4}, {"member": "Zr(NEtMe)4", "note": "1s of N in Zr(NEtMe)4 (which has no bond to the surface), bonded to 2 C and Zr; its sort is unchecked against measurements", "r²SCAN": 402.0, "HSE06": 402.04, "PBEsol": 402.16}], "agreement": {"margin": 0.1, "all methods": {"on_each_member's_sign": {"agree": 3, "disagree": 0}, "on_each_pair's_order": {"agree": 2, "disagree": 0, "too_close_to_tell": 1}}, "HSE06 against r²SCAN": {"on_each_member's_sign": {"agree": 3, "disagree": 0}, "on_each_pair's_order": {"agree": 2, "disagree": 0, "too_close_to_tell": 1}, "mean_difference": 0.04, "mean_absolute_difference_as_percent_of_the_mean_size": 0.0, "mean_absolute_difference_in_changes_between_members_as_percent_of_their_mean_size": 8.3}, "PBEsol against r²SCAN": {"on_each_member's_sign": {"agree": 3, "disagree": 0}, "on_each_pair's_order": {"agree": 2, "disagree": 0, "too_close_to_tell": 1}, "mean_difference": 0.157, "mean_absolute_difference_as_percent_of_the_mean_size": 0.0, "mean_absolute_difference_in_changes_between_members_as_percent_of_their_mean_size": 4.2}}}, {"quantity": "C 1s binding energy from the clean face's vacuum level, in eV", "methods_and_checks": ["Plane-wave PAW DFT in VASP 6.6.1, as the difference of total energies with and without a core hole, corrected on a surface for the hole's periodic images. Each functional takes the same structure, which r²SCAN+rVV10 in our DFT code relaxed, mostly from a learned potential's proposal. Each element's binding energies are tied to one measured line, so the functionals' agreement on their size shows little, and it's their changes between members that test them. The runs have a frozen core, and on our test molecules r²SCAN's 2p shifts of Al, Si, P and S were on average 6 to 7% larger than all-electron PySCF's, by up to 0.6 eV, and some metals' were off by as large a share or more. A small shift whose initial- and final-state parts nearly cancel can be off by a larger one. A member with unlike atoms of an element gives the sort that its note names. Unless the quantity names an element, that atom can be of another element from one member to the next, as the one that binds comes first. Outside metals each face has its own zero, its vacuum level, so a change of binding energy between faces includes that of their potentials, and spectra wouldn't show it as it stands. Members can differ in their site and coverage, and their own records have the known errors."], "members": [{"member": "Zr(NMe2)4", "note": "1s of C in Zr(NMe2)4 (which has no bond to the surface), bonded to 3 H and N; its sort is unchecked against measurements", "r²SCAN": 289.89, "HSE06": 289.92, "PBEsol": 289.83}, {"member": "ZrCp(NMe2)3", "note": "1s of C in ZrCp(NMe2)3 (which has no bond to the surface), bonded to 3 H and N; its sort is unchecked against measurements", "r²SCAN": 289.8, "HSE06": 289.83, "PBEsol": 289.74}, {"member": "Zr(NEtMe)4", "note": "1s of C in Zr(NEtMe)4 (which has no bond to the surface), bonded to 3 H and N; its sort is unchecked against measurements", "r²SCAN": 289.67, "HSE06": 289.69, "PBEsol": 289.6}], "agreement": {"margin": 0.1, "all methods": {"on_each_member's_sign": {"agree": 3, "disagree": 0}, "on_each_pair's_order": {"agree": 2, "disagree": 0, "too_close_to_tell": 1}}, "HSE06 against r²SCAN": {"on_each_member's_sign": {"agree": 3, "disagree": 0}, "on_each_pair's_order": {"agree": 2, "disagree": 0, "too_close_to_tell": 1}, "mean_difference": 0.0267, "mean_absolute_difference_as_percent_of_the_mean_size": 0.0, "mean_absolute_difference_in_changes_between_members_as_percent_of_their_mean_size": 4.5}, "PBEsol against r²SCAN": {"on_each_member's_sign": {"agree": 3, "disagree": 0}, "on_each_pair's_order": {"agree": 2, "disagree": 0, "too_close_to_tell": 1}, "mean_difference": -0.0633, "mean_absolute_difference_as_percent_of_the_mean_size": 0.0, "mean_absolute_difference_in_changes_between_members_as_percent_of_their_mean_size": 4.5}}}]}